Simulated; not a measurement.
{"formula": "CaSc2Pd9", "space_group": "R-3m", "property": "relaxed structure and formation energy", "method": {"name": "r²SCAN", "program": "dft", "known_error": "On alloys and other crystals with few anions or none in our tests, it missed measured formation enthalpies by 0.05 eV per atom and volumes by 1.5% on average. Its competing phases and elements may have used any of our builds. Put on one zero, their energies agreed within 0.13 meV per atom in nine of ten, but about one magnetic run in fifty ended in another state."}, "notes": ["A learned potential took the relaxation's first steps, and DFT finished it. No distortion of lower symmetry was looked for, except any that an order of spins or orbitals brings, so the crystal may be unstable against one.", "The hull is built from a list of measured and predicted phases of these elements, in the same method. Most of those were relaxed by a learned potential and then loosely by DFT, which in a few left the potential's cell as it was.", "In our tests the cohesive energies of 22 transition metals missed by 0.4 eV per atom on average, and a compound carries its elements' errors in proportion.", "The states at the Fermi level are averaged over about 0.1 eV.", "A label such as Pd1 counts that element's sites, in the structure's order.", "The formation energy is relative to fcc Ca, hcp Sc (ferromagnetic in r²SCAN, unlike the real metal; the moments lower that metal by about 40 meV per Sc atom) and fcc Pd (ferromagnetic in r²SCAN, unlike the real metal; the moments lower that metal by about 10 meV per Pd atom).", "Our list of phases has no other structure of this formula, so none was compared."], "structure": {"cell": {"a": 5.262, "c": 26.262}, "sites": [["Ca", "3a", 0, 0, 0], ["Sc", "6c", 0, 0, 0.1405], ["Pd", "3b", 0, 0, 0.5], ["Pd", "6c", 0, 0, 0.3335], ["Pd", "18h", 0.1644, 0.8356, 0.2462]], "relaxed_in": "r²SCAN", "before_relaxation": {"source": "a guess, made by putting other elements into a known structure and scaling its cell", "space_group": "R-3m", "cell": {"a": 5.326, "c": 25.554}, "sites": [["Ca", "3a", 0, 0, 0], ["Sc", "6c", 0, 0, 0.1418], ["Pd", "3b", 0, 0, 0.5], ["Pd", "6c", 0, 0, 0.3329], ["Pd", "18h", 0.1648, 0.8352, 0.2474]]}}, "values": {"formation_energy_eV_per_atom": -0.584, "energy_above_hull_meV_per_atom": 184, "cohesive_energy_eV_per_atom": 4.5, "band_gap_eV": 0.0, "states_at_fermi_level_per_eV_per_atom": 0.76, "unenhanced_sommerfeld_coefficient_mJ_per_K2_per_mol_of_atoms": 1.78, "density_g_per_cm3": 8.61, "volume_Å3_per_atom": 17.49, "magnetic_order": "none", "dimensions_of_bonding": 3, "is_polar": false, "nearest_neighbours_Å": {"Pd–Pd": 2.59, "Sc–Pd": 2.98, "Ca–Pd": 3.04}, "neighbours": {"Ca": "18 Pd (6 at 3.04 and 12 at 3.49 Å) and 2 Sc at 3.69 Å", "Sc": "12 Pd (6 at 2.98, 3 at 3.11 and 3 at 3.15 Å), 3 Sc at 3.33 Å and 1 Ca at 3.69 Å", "Pd1": "6 Pd at 2.60 Å and 6 Sc at 3.11 Å [icosahedron]", "Pd2": "9 Pd (3 at 2.74, 3 at 2.75 and 3 at 3.04 Å) and 3 Ca at 3.04 Å", "Pd3": "7 Pd at 2.59 to 2.75 Å, 3 Sc (2 at 2.98 and 1 at 3.15 Å) and 2 Ca at 3.49 Å [icosahedron]"}, "lowest_mixture_of_other_formulas": [{"formula": "ScPd3", "space_group": "Pm-3m", "share_of_atoms": 0.667, "formation_energy_eV_per_atom": -0.867, "structure_is_from": "the Materials Project"}, {"formula": "CaPd3", "space_group": "R-3m", "share_of_atoms": 0.333, "formation_energy_eV_per_atom": -0.571, "structure_is_by_analogy": true}], "energy_above_that_mixture_meV_per_atom": 184}, "notes_on_the_results": {"notes": ["No lower state came from starting with parallel spins."]}, "run_times": {"relaxation_and_ground_state": ["The learned potential PET-MAD, first guess at the structure, which DFT may not use (12 atoms): 12 s on 4 vCPUs (Intel Xeon).", "r²SCAN single point, 5 runs (12 atoms): from 8 s (49 k-points, spin-polarised) to 32 s (196 k-points, spin-polarised, light settings) on 4 vCPUs (Intel Xeon), summing to 1.8 min.", "r²SCAN relaxation (12 atoms, 196 k-points, 5 steps): 11 s on 16 vCPUs (Intel Xeon).", "r²SCAN single point with band energies (12 atoms, 256 k-points, bands at 150 k-points): 15 s on 16 vCPUs (Intel Xeon).", "Together these used 15 vCPU-minutes."]}}